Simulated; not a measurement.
{"formula": "Cu2SnF8", "space_group": "C2/m", "property": "Mössbauer parameters", "of": {"nucleus": "119Sn"}, "method": {"name": "r²SCAN", "program": "dft", "known_error": "In our tests its isomer shifts missed 27 measured ones by 0.12 mm/s on average, and its splittings were typically a quarter off, and too large for tin(II)."}, "notes": ["The parameters are for atoms at rest. Velocities are for the γ ray of 23.87 keV. They are calculated without the U, on the structure and in the magnetic order that r²SCAN+U gave. The splitting has the sign of eQVzz, for the excited level's tabulated quadrupole moment Q of −132 mb (Stone, IAEA, INDC(NDS)-0833, 2021).", "The hyperfine field rests on the calculated magnetic order, leaves out its orbital and dipolar parts, and isn't given as a value. At Sb in Pd₂MnSb it was 15% too large (Phys. Rev. C 13, OSTI 7362589).", "The isomer shift is against CaSnO₃ or SnO₂, from the density at the nucleus by a straight line that is fitted to the measured shifts of 27 sites. How well it ranks similar crystals hasn't been tested.", "Spin–orbit coupling is left out, which can move the gradients at and beside Sn. In our tests it moved some heavy elements' by next to nothing, and Bi's in Bi₂Se₃ by over half.", "The gradients are those of the magnetic state, whose order, uneven filling of the orbitals or slight distortion can give a site a gradient or an asymmetry that the structure's symmetry forbids.", "The remaining notes are on the crystal's structure and ground state.", "In our tests on five chlorides and bromides, the gap in r²SCAN with a U was up to 1.5 eV too narrow. We have tested no fluoride, whose gap may be several eV too narrow.", "r²SCAN+U can choose the wrong magnetic order, or give one to a crystal that really has none."], "caution": "The crystal's structure or ground state is in some doubt; see the notes after the results.", "structure": {"cell": {"a": 8.889, "b": 6.815, "c": 4.511, "beta": 92.41}, "sites": [["Cu", "4i", 0.3837, 0, 0.7396], ["Sn", "2a", 0, 0, 0], ["F", "4i", 0.17, 0, 0.7282], ["F", "4i", 0.4075, 0, 0.2514], ["F", "8j", 0.1093, 0.2045, 0.2298]], "relaxed_in": "r²SCAN+U (U = 3 eV on Cu)", "starting_structure": "a calculated one from the Alexandria database"}, "values": {"sites": {"Sn": {"isomer_shift_mm_per_s": -0.31, "quadrupole_splitting_mm_per_s": -0.47, "Vzz_1e21_V_per_m2": 5.66, "asymmetry": 0.28, "Vzz_axis": "at 71° to its shortest bond (to F)", "contact_hyperfine_field_T": null}}}, "ground_state": {"method": "r²SCAN+U", "program": "dft", "energy_above_hull_meV_per_atom": 47, "magnetic_order": "antiferromagnetic"}, "notes_on_the_results": {"notes": ["At Sn the calculation gives a contact hyperfine field of size 0.3 T.", "By Löwdin's projections, Sn's valence shell holds 0.71 s and 1.19 p electrons, of which the p orbital along the axis of Vzz holds 0.39 electrons, and the two across it 0.40 each on average. These counts move charge from anions to cations, so they compare only between sites with like neighbours, and to about 0.03 electron. In our tests an imbalance of under 0.2 electron followed the gradient poorly. In a few test crystals an s electron was worth about +3.6 mm/s of shift, and a p electron −0.4.", "The remaining notes are on the crystal's structure and ground state.", "The electrons with a U may settle in several states, and this is the lowest that a search found in this cell."]}, "run_times": {"this_property": ["r²SCAN single point (22 atoms, 32 k-points, spin-polarised): 46 s on 4 vCPUs (AMD EPYC).", "r²SCAN single point, 2 runs (22 atoms, 144 k-points, spin-polarised): 40 to 51 s each on 16 vCPUs (AMD EPYC).", "r²SCAN single point with electric field gradients (22 atoms, 144 k-points, spin-polarised): 34 s on 16 vCPUs (AMD EPYC).", "Together these used 36 vCPU-minutes."]}}